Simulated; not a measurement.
{"formula": "DyAlO3", "space_group": "Pnma", "property": "infrared spectrum", "method": {"name": "r²SCAN, from the harmonic vibrations at Γ and the Born charges", "program": "our DFT code", "known_error": "In our tests of r²SCAN on 200 measured infrared and Raman lines of 41 crystals, half of the frequencies were within 1.6% and nine in ten within 7%, soft ones worst, but no intensity was compared with a measurement; none of those tests used our PAW files with 4f in the core."}, "notes": ["By symmetry, the optical modes are 7Ag + 5B1g + 7B2g + 5B3g, seen in Raman spectra alone; 9B1u + 7B2u + 9B3u, seen in infrared spectra alone; and 8Au, seen in neither.", "Only a few kinds of bond are examined in naming a mode's motion, so it may also stretch others.", "The lines are at their harmonic, transverse frequencies. Stability away from Γ wasn't calculated. Intensities are areas, averaged over directions and for a mole of the formula as it's written. A relative one has the largest as 100, and is null where symmetry forbids the line. Brackets give the direction of the field that is absorbed. Only the main shares of the kinetic energy are given.", "The remaining notes are on the crystal's structure and ground state.", "Dy is calculated as trivalent, with its 4f electrons held in the core, so their moment and levels are left out. Its PAW file is pslibrary's, regenerated with an added f projector that was set by agreement with VASP.", "The gap in r²SCAN is usually too narrow, but the 4f levels that are left out, above all Pr's and Tb's, can really lie inside a wide gap, and make the real one narrower still."], "caution": "Some of these results are doubtful; see the notes after them.", "values": {"infrared_active_lines": 25, "strongest_line_cm-1": 445, "its_intensity_km_per_mol": 755, "total_intensity_km_per_mol": 4118, "highest_polar_longitudinal_frequency_cm-1": 759, "lines": [{"frequency_cm-1": 101, "symmetry": "Au", "relative_intensity": null, "raman_active": false, "kinetic_energy": "Dy 95%"}, {"frequency_cm-1": 112, "symmetry": "Ag", "relative_intensity": null, "raman_active": true, "kinetic_energy": "Dy 97%"}, {"frequency_cm-1": 118, "symmetry": "B2g", "relative_intensity": null, "raman_active": true, "kinetic_energy": "Dy 99%"}, {"frequency_cm-1": 129, "symmetry": "B3u (∥ a)", "relative_intensity": 0, "raman_active": false, "kinetic_energy": "Dy 91%"}, {"frequency_cm-1": 133, "symmetry": "B1u (∥ c)", "relative_intensity": 0, "raman_active": false, "kinetic_energy": "Dy 92%"}, {"frequency_cm-1": 145, "symmetry": "B3g", "relative_intensity": null, "raman_active": true, "kinetic_energy": "Dy 99%"}, {"frequency_cm-1": 149, "symmetry": "Ag", "relative_intensity": null, "raman_active": true, "kinetic_energy": "Dy 94%"}, {"frequency_cm-1": 160, "symmetry": "B2g", "relative_intensity": null, "raman_active": true, "kinetic_energy": "Dy 99%"}, {"frequency_cm-1": 178, "symmetry": "B1g", "relative_intensity": null, "raman_active": true, "kinetic_energy": "Dy 95%"}, {"frequency_cm-1": 210, "symmetry": "B2u (∥ b)", "relative_intensity": 45, "raman_active": false, "kinetic_energy": "O 55%, Dy 29%, Al 16%"}, {"frequency_cm-1": 214, "symmetry": "B1u (∥ c)", "relative_intensity": 50, "raman_active": false, "kinetic_energy": "O 52%, Dy 30%, Al 18%"}, {"frequency_cm-1": 230, "symmetry": "B3u (∥ a)", "relative_intensity": 44, "raman_active": false, "kinetic_energy": "O 47%, Dy 32%, Al 20%"}, {"frequency_cm-1": 245, "symmetry": "Au", "relative_intensity": null, "raman_active": false, "kinetic_energy": "O 65%, Al 31%"}, {"frequency_cm-1": 260, "symmetry": "B1g", "relative_intensity": null, "raman_active": true, "kinetic_energy": "O 100%"}, {"frequency_cm-1": 267, "symmetry": "B2u (∥ b)", "relative_intensity": 0, "raman_active": false, "kinetic_energy": "Al 50%, O 49%"}, {"frequency_cm-1": 269, "symmetry": "Ag", "relative_intensity": null, "raman_active": true, "kinetic_energy": "O 92%"}, {"frequency_cm-1": 290, "symmetry": "B2g", "relative_intensity": null, "raman_active": true, "kinetic_energy": "O 99%"}, {"frequency_cm-1": 346, "symmetry": "B3u (∥ a)", "relative_intensity": 5, "raman_active": false, "kinetic_energy": "O 65%, Al 35%"}, {"frequency_cm-1": 348, "symmetry": "Ag", "relative_intensity": null, "raman_active": true, "kinetic_energy": "O 100%"}, {"frequency_cm-1": 354, "symmetry": "Au", "relative_intensity": null, "raman_active": false, "kinetic_energy": "Al 79%, O 21%"}, {"frequency_cm-1": 364, "symmetry": "B1u (∥ c)", "relative_intensity": 2, "raman_active": false, "kinetic_energy": "O 71%, Al 25%"}, {"frequency_cm-1": 368, "symmetry": "Au", "relative_intensity": null, "raman_active": false, "kinetic_energy": "O 68%, Al 32%"}, {"frequency_cm-1": 384, "symmetry": "B3u (∥ a)", "relative_intensity": 6, "raman_active": false, "kinetic_energy": "O 69%, Al 30%"}, {"frequency_cm-1": 393, "symmetry": "B1u (∥ c)", "relative_intensity": 14, "raman_active": false, "kinetic_energy": "O 76%, Al 22%"}, {"frequency_cm-1": 395, "symmetry": "B3g", "relative_intensity": null, "raman_active": true, "kinetic_energy": "O 99%"}, {"frequency_cm-1": 403, "symmetry": "B1g", "relative_intensity": null, "raman_active": true, "kinetic_energy": "O 97%"}, {"frequency_cm-1": 409, "symmetry": "Ag", "relative_intensity": null, "raman_active": true, "kinetic_energy": "O 98%"}, {"frequency_cm-1": 419, "symmetry": "B2g", "relative_intensity": null, "raman_active": true, "kinetic_energy": "O 99%"}, {"frequency_cm-1": 425, "symmetry": "B3u (∥ a)", "relative_intensity": 13, "raman_active": false, "kinetic_energy": "O 61%, Al 35%"}, {"frequency_cm-1": 435, "symmetry": "B2u (∥ b)", "relative_intensity": 2, "raman_active": false, "kinetic_energy": "Al 56%, O 43%"}, {"frequency_cm-1": 441, "symmetry": "B1u (∥ c)", "relative_intensity": 59, "raman_active": false, "kinetic_energy": "O 50%, Al 50%", "motion": "stretches Al–O"}, {"frequency_cm-1": 445, "symmetry": "Au", "relative_intensity": null, "raman_active": false, "kinetic_energy": "O 59%, Al 41%", "motion": "stretches Al–O"}, {"frequency_cm-1": 445, "symmetry": "B3u (∥ a)", "relative_intensity": 100, "raman_active": false, "kinetic_energy": "Al 60%, O 40%", "motion": "stretches Al–O"}, {"frequency_cm-1": 448, "symmetry": "B2u (∥ b)", "relative_intensity": 94, "raman_active": false, "kinetic_energy": "Al 58%, O 42%", "motion": "stretches Al–O"}, {"frequency_cm-1": 469, "symmetry": "B1g", "relative_intensity": null, "raman_active": true, "kinetic_energy": "O 100%", "motion": "stretches Al–O"}, {"frequency_cm-1": 473, "symmetry": "Ag", "relative_intensity": null, "raman_active": true, "kinetic_energy": "O 100%", "motion": "stretches Al–O"}, {"frequency_cm-1": 474, "symmetry": "B3g", "relative_intensity": null, "raman_active": true, "kinetic_energy": "O 100%", "motion": "stretches Al–O"}, {"frequency_cm-1": 485, "symmetry": "B1u (∥ c)", "relative_intensity": 39, "raman_active": false, "kinetic_energy": "O 64%, Al 36%", "motion": "stretches Al–O"}, {"frequency_cm-1": 489, "symmetry": "B2u (∥ b)", "relative_intensity": 17, "raman_active": false, "kinetic_energy": "Al 94%", "motion": "stretches Al–O"}, {"frequency_cm-1": 493, "symmetry": "Au", "relative_intensity": null, "raman_active": false, "kinetic_energy": "Al 93%", "motion": "stretches Al–O"}, {"frequency_cm-1": 504, "symmetry": "B1u (∥ c)", "relative_intensity": 14, "raman_active": false, "kinetic_energy": "Al 83%, O 17%", "motion": "stretches Al–O"}, {"frequency_cm-1": 536, "symmetry": "B3g", "relative_intensity": null, "raman_active": true, "kinetic_energy": "O 100%"}, {"frequency_cm-1": 539, "symmetry": "B2g", "relative_intensity": null, "raman_active": true, "kinetic_energy": "O 100%"}, {"frequency_cm-1": 551, "symmetry": "Ag", "relative_intensity": null, "raman_active": true, "kinetic_energy": "O 100%"}, {"frequency_cm-1": 557, "symmetry": "B3u (∥ a)", "relative_intensity": 4, "raman_active": false, "kinetic_energy": "Al 55%, O 42%", "motion": "stretches Al–O"}, {"frequency_cm-1": 573, "symmetry": "B1u (∥ c)", "relative_intensity": 1, "raman_active": false, "kinetic_energy": "O 54%, Al 43%"}, {"frequency_cm-1": 590, "symmetry": "B2g", "relative_intensity": null, "raman_active": true, "kinetic_energy": "O 100%"}, {"frequency_cm-1": 614, "symmetry": "B2u (∥ b)", "relative_intensity": 0, "raman_active": false, "kinetic_energy": "O 93%", "motion": "stretches Al–O"}, {"frequency_cm-1": 618, "symmetry": "Au", "relative_intensity": null, "raman_active": false, "kinetic_energy": "O 85%", "motion": "stretches Al–O"}, {"frequency_cm-1": 634, "symmetry": "B3u (∥ a)", "relative_intensity": 9, "raman_active": false, "kinetic_energy": "O 94%", "motion": "stretches Al–O"}, {"frequency_cm-1": 637, "symmetry": "Au", "relative_intensity": null, "raman_active": false, "kinetic_energy": "O 93%", "motion": "stretches Al–O"}, {"frequency_cm-1": 655, "symmetry": "B2u (∥ b)", "relative_intensity": 16, "raman_active": false, "kinetic_energy": "O 92%", "motion": "stretches Al–O"}, {"frequency_cm-1": 664, "symmetry": "B1u (∥ c)", "relative_intensity": 7, "raman_active": false, "kinetic_energy": "O 94%", "motion": "stretches Al–O"}, {"frequency_cm-1": 677, "symmetry": "B3u (∥ a)", "relative_intensity": 0, "raman_active": false, "kinetic_energy": "O 58%, Al 41%"}, {"frequency_cm-1": 677, "symmetry": "B1g", "relative_intensity": null, "raman_active": true, "kinetic_energy": "O 98%", "motion": "stretches Al–O"}, {"frequency_cm-1": 709, "symmetry": "B2g", "relative_intensity": null, "raman_active": true, "kinetic_energy": "O 100%", "motion": "stretches Al–O"}, {"frequency_cm-1": 742, "symmetry": "B3g", "relative_intensity": null, "raman_active": true, "kinetic_energy": "O 100%", "motion": "stretches Al–O"}]}, "structure": {"cell": {"a": 5.319, "b": 7.371, "c": 5.171}, "sites": [["Dy", "4c", 0.0531, 0.25, 0.4874], ["Al", "4a", 0, 0, 0], ["O", "4c", 0.4786, 0.25, 0.5844], ["O", "8d", 0.207, 0.5446, 0.7069]], "relaxed_in": "r²SCAN", "starting_structure": "a calculated one from the Materials Project"}, "ground_state": {"method": "r²SCAN", "program": "our DFT code", "energy_above_hull_meV_per_atom": 0, "magnetic_order_without_4f_moments": "none"}, "notes_on_the_results": {"notes": ["The second strongest line, at 448 cm⁻¹, is 94% as strong as the strongest, so a small error could make them change places.", "The Born charges, as means over directions and each element's atoms, are 3.89 for Dy, 2.97 for Al and −2.29 for O.", "The remaining notes are on the crystal's structure and ground state.", "Learned potentials relaxed some other structures of this formula and put them higher, and DFT didn't calculate them, so one may still be lower."]}, "run_times": {"this_property": ["Our DFT code, r²SCAN DFPT Γ-point phonons, permittivity and Born charges with their ground state (20 atoms, 54 k-points, 96-point k-mesh for the field's response in a reduced basis): 8.4 min on 4 vCPUs (AMD EPYC 9R45)."]}}